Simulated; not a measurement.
{"formula": "Ba6YCu3O11", "space_group": "Cm", "property": "altermagnetism and spin splitting", "method": {"name": "r²SCAN", "program": "dft", "known_error": "Its classing of a given order agreed with a second analysis for all 137 antiferromagnets in our tests, so it is as sure as the calculated order and structure."}, "notes": ["These values belong to the calculated collinear order, which may well not be the real one, and another order would have others.", "The remaining notes are on the crystal's structure and ground state.", "r²SCAN can choose the wrong magnetic order, or give one to a crystal that really has none."], "caution": "The crystal's structure or ground state is in some doubt; see the notes after the results.", "values": {"is_altermagnet": false, "largest_spin_moment_within_a_sphere_μB": 0.5}, "structure": {"cell": {"a": 22.136, "b": 4.038, "c": 8.074, "beta": 100.5}, "sites": [["Ba", "2a", 0, 0, 0], ["Ba", "2a", 0.0003, 0, 0.4938], ["Ba", "2a", 0.1802, 0, 0.087], ["Ba", "2a", 0.1797, 0, 0.5863], ["Ba", "2a", 0.8083, 0, 0.4003], ["Ba", "2a", 0.8084, 0, 0.9014], ["Y", "2a", 0.401, 0, 0.697], ["Cu", "2a", 0.3906, 0, 0.192], ["Cu", "2a", 0.5971, 0, 0.295], ["Cu", "2a", 0.5974, 0, 0.7957], ["O", "2a", 0.3002, 0, 0.1468], ["O", "2a", 0.2976, 0, 0.6456], ["O", "2a", 0.3989, 0, 0.4187], ["O", "2a", 0.3989, 0, 0.9736], ["O", "2a", 0.5132, 0, 0.2531], ["O", "2a", 0.5141, 0, 0.754], ["O", "2a", 0.5966, 0, 0.0457], ["O", "2a", 0.5962, 0, 0.5441], ["O", "2a", 0.684, 0, 0.8402], ["O", "2a", 0.6842, 0, 0.3372], ["O", "2a", 0.92, 0, 0.7071]], "relaxed_in": "r²SCAN", "starting_structure": "a calculated one from the Alexandria database"}, "ground_state": {"method": "r²SCAN", "program": "dft", "energy_above_hull_meV_per_atom": 47, "magnetic_order": "antiferromagnetic"}, "notes_on_the_results": {"notes": ["In the calculated order, spins are opposed in all of the Cu1–Cu1 pairs at 4.04 Å. An element's sites are numbered as they come in the structure. The real crystal's pattern can be another.", "It isn't an altermagnet, since a translation takes one spin's atoms to the other's, which makes the two spins' bands the same at every k-point. None of the orders that were searched is one.", "The remaining notes are on the crystal's structure and ground state.", "Without a U, the gap in r²SCAN of a compound with moments on an open d shell can be several times too narrow."]}}